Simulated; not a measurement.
{"formula": "TaON", "space_group": "P2_1/c", "property": "point defect", "of": {"defect": "interstitial N"}, "method": {"name": "r²SCAN supercell at one k-point, searched from several starting structures in PBEsol, relaxed in VASP, given its energies by single points in our DFT code, corrected for its size, and set against HSE06's band edges, with VASP's changes of energy in a larger supercell of 192 atoms", "program": "VASP 6.6.1 for the supercells' structures, with our DFT code for their energies, our DFT code for the band edges and the permittivity, and pydefect 0.10.1 for the correction", "known_error": "This sort of defect wasn't checked systematically, but donors' levels deeper than 0.1 eV were 0.4 eV from measured ones on average, and anion vacancies' 0.6 eV; formation energies were 0.5 eV off for Schottky and Frenkel pairs, nearly all in halides, and a like calculation of neutral oxygen vacancies was 0.8 eV off; those tests had no larger supercell. All those tests but the oxygen vacancies' had VASP's energies for the supercells, and not our DFT code's. The cells weren't relaxed again in our DFT code, which would usually change the energies only slightly. A capture's relaxation and emission peak are more sensitive to that."}, "notes": ["Charges from +3 to −3 were calculated, in a supercell of 96 atoms whose images lie 10.4 Å apart. There, at one mean-value k-point, away from Γ, VASP relaxed 45 defect structures with PBEsol, and then, with r²SCAN, the best at each charge that the defect held. A relaxation stops, often at its first step in the second functional, once it is predicted to gain under 4 meV more in the first or 8 meV in the second, and that gain is counted. One that runs out of steps may have up to 50 meV left. The size correction (after Kumagai and Oba) uses a static permittivity of 19 to 33 by axis.", "N₂ and O₂ are taken as no richer than at 1000 K and 1 bar, and all else is at 0 K.", "The remaining notes are on the crystal's structure and ground state.", "The gap in r²SCAN is typically 20 to 30% too narrow, by our tests."], "caution": "The crystal's structure or ground state is in some doubt; see the notes after the results.", "values": {"host_band_gap_eV": 3.12, "stable_charges": [3, 1, -1, -3], "further_charges_may_be_stable": true, "transition_levels": [{"charges": "+3/+1", "above_valence_band_eV": 0.76, "below_conduction_band_eV": 2.36}, {"charges": "+1/-1", "above_valence_band_eV": 1.8, "below_conduction_band_eV": 1.32}, {"charges": "-1/-3", "above_valence_band_eV": 2.89, "below_conduction_band_eV": 0.24}], "formation_energy_with_fermi_level_at_valence_band_top_eV": {"+3": 2.01, "+2": 2.84, "+1": 3.54, "0": 5.79, "-1": 7.14, "-2": 10.81, "-3": 12.91}, "formation_energy_with_fermi_level_in_mid_gap_eV": 5.1, "growth_for_these_energies": {"favours_the_defect": "most", "chemical_potentials_from_elements_at_0_K_eV": {"N": -1.03}, "in_equilibrium_with": ["N₂ gas at 1000 K and 1 bar"]}, "opposite_growth": {"chemical_potentials_from_elements_at_0_K_eV": {"N": -1.45}, "in_equilibrium_with": ["solid TaN from the Materials Project", "solid Ta₂O₅ (structure by analogy)"], "adds_to_formation_energy_eV": 0.42}, "capture_of_a_carrier": {"charge_before": 0, "captures": "electron", "zero_phonon_line_eV": 1.78, "relaxation_energy_eV": 0.71, "mean_phonon_energy_meV": 80, "huang_rhys_factor": 8.9, "classical_barrier_to_nonradiative_capture_eV": 0.4, "emission_peak_if_radiative_eV": 1.07, "emission_width_at_300_K_eV": 0.59}}, "structure": {"cell": {"a": 4.972, "b": 5.035, "c": 5.186, "beta": 99.64}, "sites": [["Ta", "4e", 0.207, 0.0453, 0.2839], ["O", "4e", 0.4378, 0.1742, 0.653], ["N", "4e", 0.0557, 0.744, 0.5211]], "relaxed_in": "r²SCAN", "starting_structure": "a measured one from the Crystallography Open Database"}, "ground_state": {"method": "r²SCAN", "program": "our DFT code", "energy_above_hull_meV_per_atom": 0, "magnetic_order": "none"}, "notes_on_the_results": {"notes": ["Aligned by the mean electrostatic potential, HSE06's valence-band top lies 0.54 eV below r²SCAN's, and its conduction-band bottom 0.26 eV above r²SCAN's, whose gap is 2.33 eV with the supercell's settings. These values leave out spin–orbit coupling, which hardly changes the ground state's gap. Unless it is said below, a deep level stays put while those edges move, so its depth changes by that edge's shift.", "The formation energies and levels are from single points in our DFT code with r²SCAN, at the same k-point, on the structures that VASP relaxed: the perfect cell's and the defect's at charges of +3, +2, +1, 0, −1, −2 and −3. The elements' energies are our DFT code's too, as the chemical potentials are. The structures, the spins, the orbitals that decide which states count, the changes in the larger supercell and the relaxation that follows a capture are VASP's. So are r²SCAN's own gap and band edges above.", "With r²SCAN, VASP also relaxed the states that are stable or nearly so in a larger supercell, of 192 atoms whose images lie 13.1 Å apart, and corrected them likewise. That changed their energies by +0.22 eV at +3, +0.09 eV at +2, +0.02 eV at +1, −0.01 eV at 0, −0.01 eV at −1, +0.02 eV at −2 and +0.06 eV at −3. The results include those changes, while the structures, the relaxation that follows a capture and any other state's energy are the first cell's. Counting from the valence-band top, the first cell alone gave (+3/+1) at 0.87 eV; (+1/−1) at 1.81 eV; (−1/−3) at 2.86 eV. A still larger cell might move (+3/+1) by up to as much again, either way.", "The level (+3/+1) takes more than one electron at once, but there the charge +2 lies 0.07 eV higher, so near that a negative U isn't shown. The level (+1/−1) takes more than one electron at once (negative U), and there the charge 0 lies 0.45 eV higher. The level (−1/−3) takes more than one electron at once (negative U), and there the charge −2 lies 0.79 eV higher.", "At a charge of −3, it has 3 Ta at 1.93 to 2.20 Å and 2 O at 2.30 Å, and one O atom has moved 1.0 Å away from it. At a charge of −1, it has 1 N at 1.43 Å. At a charge of +1, it has 2 N at 1.44 to 1.52 Å. At a charge of +3, it has 2 N at 1.32 Å.", "From its element at 0 K, whatever else that would form, it costs 1.03 eV less.", "At a charge of 0 the defect can capture an electron from the conduction-band bottom, which frees 1.78 eV. The atoms then move, by 1.9 amu^½ Å in mass-weighted distance, and give 0.71 eV to phonons, so the emission peaks at 1.07 eV. Of that relaxation, 0.16 eV is the correction for the cell's size, mostly for the ions' polarisation beyond it. The motion and its forces are only those within the cell. By the forces that set off that motion, the phonons' mean energy is 80 meV, and so the Huang–Rhys factor is 8.9. That makes the band 0.56 eV wide at half its height in the cold, and 0.59 eV at 300 K. The two states' parabolas cross 0.40 eV up, which is the classical barrier to capture without light. Any error in HSE06's gap passes into these energies. This capture is at the level (0/−1), 1.35 eV above the valence-band top and 1.78 eV below the conduction-band bottom. That isn't among the levels above, since the state at a charge of 0 misses being stable by 0.45 eV where it comes nearest. In that state, with one unpaired electron and 59% of the atoms' spin on two N and one Ta, it has 1 N at 1.39 Å. Stiff modes rule the phonons' mean energy, so the Huang–Rhys factor is a lower bound. In our tests in GaN, this method's emission peaks were 0.15 to 0.9 eV too low.", "That near the conduction-band bottom, and at so high a charge, (−1/−3) may not lie in the gap at all, given the error of the correction for the cell's size. The search stops at a charge of +3, though the defect has more electrons to lose. So a level may be missing, and the formation energy too high where the Fermi level is low.", "The level (−1/−3) lies inside r²SCAN's own conduction band, and would leave the gap if it moved with that edge to HSE06's. Each charge's spin was chosen at a k-point that splits degenerate levels, and in PBEsol unless another came close there, so a higher one may be the true one. Only its likeliest places were calculated, so a lower one may have been missed. Only the nearest neighbours are listed, so longer bonds may be left out. In such a compound of Ta, HSE06's gap may be too wide as well as too narrow, and the levels' depths err with it. The edges' error also passes into the formation energies of charged states, and of those with a shallow or localised carrier.", "The remaining notes are on the crystal's structure and ground state.", "Only estimates put some other structures of this formula higher, so one may still be lower. They rest partly on a stored DFT result in ABINIT's r²SCAN, shifted by a fit to the scale of our DFT code's r²SCAN, and partly on a structure that a learned potential relaxed, and DFT didn't."]}, "run_times": {"this_property": ["Our DFT code, r²SCAN single point, 9 runs: from 8 s (12 atoms, 80 k-points) to 2.7 min (97 atoms, 1 k-point, spin-polarised, charged cell) on 4 vCPUs, summing to 14 min.", "Our DFT code, HSE06 single point with band energies (12 atoms, 80 k-points, bands at 5 k-points): 49 s on 16 vCPUs (AMD EPYC).", "Our DFT code, r²SCAN single point with band energies (12 atoms, 160 k-points, bands at 4 k-points): 14 s on 4 vCPUs (AMD EPYC).", "Our DFT code, r²SCAN DFPT Γ-point phonons, permittivity and Born charges with their ground state (12 atoms, 120 k-points, further k-points of its own for the field's response): 18 s on 16 vCPUs (AMD EPYC).", "pydefect, finite-size charge corrections, 57 runs: 2 to 4 s each on 4 vCPUs, summing to 2.2 min.", "Its runs, timed or not, include those on the perfect crystal, and any on an element, but not those behind its hull of competing phases."]}}